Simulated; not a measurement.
{"subject": "Diffusion of S along the Σ5 (210)[001] symmetric tilt boundary of Au (fcc)", "series": ["Solutes and the host's own atoms diffusing along the Σ5 (210)[001] symmetric tilt boundary of Au (fcc), in which the moving element changes", "Diffusion of S along grain boundaries of Au (fcc), in which the boundary changes", "Diffusion of S along the Σ5 (210)[001] symmetric tilt boundary of metals, in which the host changes"], "method": "Plane-wave PAW r²SCAN, at a cutoff of 420 eV, with no spin–orbit coupling, zero-point energy, tunnelling or entropy. The periodic cell has 116 sites and one defect, 8.2 Å from its images. Its size is fixed, as are the atoms at its second boundary, 13.7 Å away. The perfect crystal's cell has 108 sites, and meshes that are about as dense. A learned potential proposed the defect's forms and the hops between them, some of several atoms at once, within about 4.5 Å of the boundary. An optimiser of ours then relaxed on r²SCAN's forces the forms that might be lowest, and the forms and saddles of the lowest routes, aiming at 0.03 eV/Å, on 5 k-points and with a Gaussian smearing of 0.25 eV. Those runs had no spin. It passed by those of the host's hops that the potential, corrected by the case's DFT results, put about 0.3 eV or more under their route's top. For some lesser hop it found only a path that stays under the route's top, and no saddle. Hops in which atoms pass from site to site in a ring round the cell were left out. Each relaxed hop was traced from end to end, in steps that move no atom by more than about 1 Å, so a short one may have no points but its ends and its top. No frequencies were calculated. Each energy is a single point on 26 k-points, with a search for lower electronic states, extrapolated from a smearing of 0.15 eV. There the program solves a few k-points and interpolates to the rest, and the search's trials take a coarser mesh. The other methods are such single points on r²SCAN's deciding structures, on 26 k-points, scaled to their own volume of Au: PBEsol (330 eV, lengths × 0.9893) and RPBE (330 eV, lengths × 1.0183). Lengths, charges and moments are r²SCAN's. A route is a chain of hops that carries S on without end, at least partly along the named direction, and its migration barrier is its highest point over that defect's lowest form. A guest and its vacancy or extra atom travel together, within about half the cell's width, so routes on which they part are left out. Each activation energy counts from the lowest state in its own cell, so where the boundary binds the mover it can have a higher one than the crystal and still carry more. An activation energy adds the cost of forming that defect from the lowest state of S in the same cell, with the host's atoms taken from or given to the perfect crystal.", "known_errors": "In random cases without a gap, a second search, twice as hard and on another potential, changed the easiest direction's value by 0.03 eV on average (2% of the mean value), and by over 0.1 eV in 4 of 32, and the other direction's by 0.02 eV on average (1% of the mean value), and by over 0.1 eV in 3 of 32. In tests, mostly of metals' grain boundaries, a new search in a cell of about twice the area changed the easiest direction's value by 0.15 eV on average (8% of the mean value), and by over 0.1 eV in 7 of 12, and the other direction's by 0.13 eV on average (6% of the mean value), and by over 0.1 eV in 3 of 11. One ordered boundary or interface at 0 K isn't a real one, which is more disordered and has many routes.", "lab_check": "This sort missed its lab check, of activation energies in metals. Differences between guests in one metal were off by 0.41 eV, or 148% of their measured size. Differences between metals' self-diffusion were off by 0.50 eV, or 54% of their measured size. Most guests' measurements are of the triple product, which includes segregation, and were compared with the route's top over the guest in the perfect crystal. The median of three of our higher-energy boundaries stood for a polycrystal. Each was taken in its easiest direction, though a real polycrystal needs the harder ones too.", "clean_boundary": {"method": "r²SCAN", "crystal": "fcc", "sigma": 5, "disorientation_deg": 36.87, "energy_J_m2": 0.393, "excess_volume_A": 0.35, "work_of_separation_J_m2": 1.65, "roomiest_hole_radius_A": 2.23, "roomiest_hole_radius_in_the_bulk_A": 2.06, "repeat_in_coincidence_cells": 4, "found_by": "A search of 22,169 trials on interatomic potentials, ranked by the learned PET-MAD, varied the grains' slide, the boundary's number of atoms and its repeat, at the crystal's composition. r²SCAN relaxed the lowest candidates, and this is the lowest of those that ended soundly, or the simplest that ties with it. Another form lies within 3% of its energy."}, "doubts": ["Some of these results are doubtful; see the notes after them."], "in_the_perfect_crystal": [{"defect": "S on a site", "searched": {"PET-MAD": {"starts": 5, "forms": 1}, "r²SCAN": {"forms": 1}}, "forms": [{"form": "A", "S": {"neighbours_A": {"Au": [2.5, 2.51, 2.51]}, "next_atom_beyond_those_A": 3.02, "Voronoi_volume_A3": 17.9, "from_the_nearest_Au_site_A": 0.7, "Bader_charge_e": -0.34}, "over_the_lowest_form_eV": {"r²SCAN": 0.0}}], "lowest_form_over_the_lowest_state_of_S_here_eV": {"r²SCAN": 0.0, "PBEsol": 0.0, "RPBE": 0.0}}, {"defect": "S in place of Au, with one Au vacancy", "searched": {"PET-MAD": {"starts": 22, "forms": 6, "paths": 87}, "r²SCAN": {"forms": 1, "paths": 2, "further_tops_looked_at": 2}}, "forms": [{"form": "A", "S": {"neighbours_A": {"Au": [2.56, 2.56, 2.56, 2.56]}, "next_atom_beyond_those_A": 3.08, "Voronoi_volume_A3": 20.5, "from_the_nearest_Au_site_A": 0.91, "Bader_charge_e": -0.37}, "emptiest_Au_site_before_it_was_emptied": {"neighbours_A": {"Au": [2.92, 2.92, 2.92, 2.92, 2.92, 2.92, 2.92, 2.92, 2.92, 2.92, 2.92, 2.92]}, "next_atom_beyond_those_A": 4.12, "Voronoi_volume_A3": 17.5}, "nearest_atom_to_that_site_now_A": 2.0, "S_to_that_A": 2.0, "over_the_lowest_form_eV": {"r²SCAN": 0.0}}], "lowest_form_over_the_lowest_state_of_S_here_eV": {"r²SCAN": 0.08, "PBEsol": 0.22, "RPBE": 0.04}, "main_hops": [{"hop": 1, "between_forms": ["A", "A"], "atoms_that_move_A": [["S", 1.09]], "S_at_the_top": {"neighbours_A": {"Au": [2.54, 2.54, 2.54, 2.54]}, "next_atom_beyond_those_A": 3.28, "Voronoi_volume_A3": 21.2, "Bader_charge_e": -0.39}, "top_over_its_two_ends_eV": {"r²SCAN": [0.03, 0.03]}, "top_over_the_lowest_form_eV": {"r²SCAN": 0.03}}, {"hop": 2, "between_forms": ["A", "A"], "atoms_that_move_A": [["Au", 2.84], ["S", 0.92]], "S_at_the_top": {"neighbours_A": {"Au": [2.34, 2.48, 2.59, 2.75, 2.99]}, "next_atom_beyond_those_A": 3.17, "Voronoi_volume_A3": 18.1, "Bader_charge_e": -0.33}, "top_over_its_two_ends_eV": {"r²SCAN": [0.5, 0.5]}, "top_over_the_lowest_form_eV": {"r²SCAN": 0.5}}], "lowest_route_in_any_direction": {"hops_in_a_repeat": 4, "repeat_A": 2.91, "highest_hop": 2, "migration_barrier_eV": {"r²SCAN": 0.5, "PBEsol": 0.69, "RPBE": 0.4}}}, {"defect": "S as an interstitial, or on a site beside an interstitial Au atom", "searched": {"PET-MAD": {"starts": 49, "forms": 5, "paths": 117}, "r²SCAN": {"forms": 3, "paths": 3, "further_tops_looked_at": 3}}, "forms": [{"form": "A", "S": {"neighbours_A": {"Au": [2.3, 2.3, 2.3, 2.3]}, "next_atom_beyond_those_A": 3.44, "Voronoi_volume_A3": 16.0, "from_the_nearest_Au_site_A": 1.78, "Bader_charge_e": -0.25}, "over_the_lowest_form_eV": {"r²SCAN": 0.0}}, {"form": "B", "S": {"neighbours_A": {"Au": [2.43, 2.44, 2.44, 2.44, 2.44, 2.45]}, "next_atom_beyond_those_A": 3.54, "Voronoi_volume_A3": 14.3, "from_the_nearest_Au_site_A": 2.04, "Bader_charge_e": -0.34}, "over_the_lowest_form_eV": {"r²SCAN": 0.21}}], "lowest_form_over_the_lowest_state_of_S_here_eV": {"r²SCAN": 1.16, "PBEsol": 1.47, "RPBE": 0.95}, "main_hops": [{"hop": 1, "between_forms": ["B", "A"], "atoms_that_move_A": [["S", 1.79]], "S_at_the_top": {"neighbours_A": {"Au": [2.32, 2.32, 2.32, 2.77, 2.78, 2.79, 2.8]}, "next_atom_beyond_those_A": 3.4, "Voronoi_volume_A3": 15.1, "Bader_charge_e": -0.33}, "top_over_its_two_ends_eV": {"r²SCAN": [0.13, 0.35]}, "top_over_the_lowest_form_eV": {"r²SCAN": 0.35}}], "lowest_route_in_any_direction": {"hops_in_a_repeat": 2, "repeat_A": 2.91, "highest_hop": 1, "migration_barrier_eV": {"r²SCAN": 0.35, "PBEsol": 0.35, "RPBE": 0.32}}}], "at_the_boundary": [{"defect": "S on a site", "searched": {"PET-MAD": {"starts": 35, "forms": 19}, "r²SCAN": {"forms": 7}}, "forms": [{"form": "A", "S": {"height_A": 0.87, "neighbours_A": {"Au": [2.4, 2.47, 2.51, 2.64, 2.85]}, "next_atom_beyond_those_A": 3.3, "Voronoi_volume_A3": 18.5, "from_the_nearest_Au_site_A": 0.81, "Bader_charge_e": -0.33}, "over_the_lowest_form_eV": {"r²SCAN": 0.0}}, {"form": "B", "S": {"height_A": 0.88, "neighbours_A": {"Au": [2.39, 2.47, 2.5, 2.66, 2.87]}, "next_atom_beyond_those_A": 3.28, "Voronoi_volume_A3": 18.6, "from_the_nearest_Au_site_A": 0.82, "Bader_charge_e": -0.33}, "over_the_lowest_form_eV": {"r²SCAN": 0.01}}, {"form": "C", "S": {"height_A": 0.99, "neighbours_A": {"Au": [2.47, 2.51, 2.59, 2.63, 2.77]}, "next_atom_beyond_those_A": 3.34, "Voronoi_volume_A3": 19.5, "from_the_nearest_Au_site_A": 0.87, "Bader_charge_e": -0.35}, "over_the_lowest_form_eV": {"r²SCAN": 0.05}}], "lowest_form_over_the_lowest_state_of_S_here_eV": {"r²SCAN": 0.0, "PBEsol": 0.0, "RPBE": 0.0}}, {"defect": "S in place of Au, with one Au vacancy", "searched": {"PET-MAD": {"starts": 292, "forms": 444, "paths": 984}, "r²SCAN": {"forms": 57, "paths": 27, "further_tops_looked_at": 92}}, "forms": [{"form": "A", "S": {"height_A": 1.21, "neighbours_A": {"Au": [2.46, 2.51, 2.51, 2.52]}, "next_atom_beyond_those_A": 3.06, "Voronoi_volume_A3": 20.1, "from_the_nearest_Au_site_A": 1.1, "Bader_charge_e": -0.34}, "emptiest_Au_site_before_it_was_emptied": {"height_A": 2.19, "neighbours_A": {"Au": [2.83, 2.84, 2.84, 2.85, 2.87, 2.88, 2.92, 2.96, 2.98, 3.0, 3.03]}, "next_atom_beyond_those_A": 3.94, "Voronoi_volume_A3": 18.2}, "nearest_atom_to_that_site_now_A": 2.22, "S_to_that_A": 2.22, "host_atoms_well_off_their_sites": 2, "over_the_lowest_form_eV": {"r²SCAN": 0.0}}, {"form": "B", "S": {"height_A": 1.19, "neighbours_A": {"Au": [2.46, 2.5, 2.51, 2.52]}, "next_atom_beyond_those_A": 3.1, "Voronoi_volume_A3": 20.1, "from_the_nearest_Au_site_A": 1.12, "Bader_charge_e": -0.34}, "emptiest_Au_site_before_it_was_emptied": {"height_A": 2.19, "neighbours_A": {"Au": [2.83, 2.84, 2.84, 2.85, 2.87, 2.88, 2.92, 2.95, 2.98, 3.0, 3.03]}, "next_atom_beyond_those_A": 3.94, "Voronoi_volume_A3": 18.2}, "nearest_atom_to_that_site_now_A": 2.22, "S_to_that_A": 2.22, "host_atoms_well_off_their_sites": 2, "over_the_lowest_form_eV": {"r²SCAN": 0.01}}, {"form": "C", "S": {"height_A": 1.19, "neighbours_A": {"Au": [2.45, 2.5, 2.51, 2.52]}, "next_atom_beyond_those_A": 3.12, "Voronoi_volume_A3": 20.1, "from_the_nearest_Au_site_A": 0.92, "Bader_charge_e": -0.34}, "emptiest_Au_site_before_it_was_emptied": {"height_A": 2.51, "neighbours_A": {"Au": [2.73, 2.73, 2.79, 2.79, 2.8, 2.81, 2.91, 2.91, 2.91, 2.91, 3.33]}, "next_atom_beyond_those_A": 3.83, "Voronoi_volume_A3": 17.2}, "nearest_atom_to_that_site_now_A": 2.39, "S_to_that_A": 2.39, "over_the_lowest_form_eV": {"r²SCAN": 0.01}}, {"form": "D", "S": {"height_A": 0.42, "neighbours_A": {"Au": [2.5, 2.52, 2.54, 2.55]}, "next_atom_beyond_those_A": 2.93, "Voronoi_volume_A3": 20.0, "from_the_nearest_Au_site_A": 1.35, "Bader_charge_e": -0.34}, "emptiest_Au_site_before_it_was_emptied": {"height_A": 2.19, "neighbours_A": {"Au": [2.83, 2.84, 2.84, 2.85, 2.87, 2.88, 2.92, 2.96, 2.98, 3.0, 3.03]}, "next_atom_beyond_those_A": 3.94, "Voronoi_volume_A3": 18.2}, "nearest_atom_to_that_site_now_A": 2.02, "S_to_that_A": 2.81, "host_atoms_well_off_their_sites": 5, "over_the_lowest_form_eV": {"r²SCAN": 0.19}}, {"form": "E", "S": {"height_A": 0.45, "neighbours_A": {"Au": [2.39, 2.41, 2.48, 2.53]}, "next_atom_beyond_those_A": 3.28, "Voronoi_volume_A3": 19.4, "from_the_nearest_Au_site_A": 1.28, "Bader_charge_e": -0.32}, "emptiest_Au_site_before_it_was_emptied": {"height_A": 0.5, "neighbours_A": {"Au": [2.73, 2.75, 2.8, 2.84, 2.84, 2.85, 2.87, 2.91, 3.05, 3.22, 3.33]}, "next_atom_beyond_those_A": 4.05, "Voronoi_volume_A3": 18.3}, "nearest_atom_to_that_site_now_A": 1.82, "S_to_that_A": 3.0, "host_atoms_well_off_their_sites": 1, "over_the_lowest_form_eV": {"r²SCAN": 0.21}}, {"form": "F", "S": {"height_A": 0.42, "neighbours_A": {"Au": [2.4, 2.4, 2.49, 2.52]}, "next_atom_beyond_those_A": 3.23, "Voronoi_volume_A3": 19.3, "from_the_nearest_Au_site_A": 1.32, "Bader_charge_e": -0.32}, "emptiest_Au_site_before_it_was_emptied": {"height_A": 0.49, "neighbours_A": {"Au": [2.73, 2.75, 2.8, 2.84, 2.84, 2.85, 2.87, 2.91, 3.05, 3.23, 3.33]}, "next_atom_beyond_those_A": 4.04, "Voronoi_volume_A3": 18.3}, "nearest_atom_to_that_site_now_A": 1.85, "S_to_that_A": 2.97, "host_atoms_well_off_their_sites": 1, "over_the_lowest_form_eV": {"r²SCAN": 0.23}}, {"form": "G", "S": {"height_A": 1.0, "neighbours_A": {"Au": [2.45, 2.51, 2.54, 2.55, 2.67]}, "next_atom_beyond_those_A": 3.25, "Voronoi_volume_A3": 20.3, "from_the_nearest_Au_site_A": 1.98, "Bader_charge_e": -0.34}, "emptiest_Au_site_before_it_was_emptied": {"height_A": 1.35, "neighbours_A": {"Au": [2.75, 2.85, 2.86, 2.9, 2.91, 2.91, 2.93, 2.95, 2.98, 3.0, 3.36]}, "next_atom_beyond_those_A": 3.8, "Voronoi_volume_A3": 18.9}, "nearest_atom_to_that_site_now_A": 2.36, "S_to_that_A": 2.36, "host_atoms_well_off_their_sites": 2, "over_the_lowest_form_eV": {"r²SCAN": 0.32}}], "lowest_form_over_the_lowest_state_of_S_here_eV": {"r²SCAN": 0.06, "PBEsol": 0.13, "RPBE": 0.02}, "main_hops": [{"hop": 1, "between_forms": ["one that isn't listed", "one that isn't listed"], "atoms_that_move_A": [["Au", 2.6], ["Au", 1.14]], "Au_at_the_top": {"height_A": 0.89, "neighbours_A": {"S": [2.37], "Au": [2.68, 2.72, 2.8, 2.89, 3.03]}, "next_atom_beyond_those_A": 3.35, "Voronoi_volume_A3": 20.3, "Bader_charge_e": 0.08}, "top_over_the_lowest_form_eV": {"r²SCAN": 0.41}}, {"hop": 2, "between_forms": ["one that isn't listed", "one that isn't listed"], "atoms_that_move_A": [["Au", 1.89], ["S", 1.72], ["Au", 1.61], ["Au", 0.91], ["Au", 0.81]], "S_at_the_top": {"height_A": 0.64, "neighbours_A": {"Au": [2.37, 2.45, 2.48]}, "next_atom_beyond_those_A": 2.96, "Voronoi_volume_A3": 20.3, "Bader_charge_e": -0.33}, "top_over_the_lowest_form_eV": {"r²SCAN": 0.41}}, {"hop": 3, "between_forms": ["one that isn't listed", "A"], "atoms_that_move_A": [["Au", 2.29], ["S", 1.3]], "S_at_the_top": {"height_A": 2.11, "neighbours_A": {"Au": [2.37, 2.42, 2.55, 2.55]}, "next_atom_beyond_those_A": 3.06, "Voronoi_volume_A3": 18.7, "Bader_charge_e": -0.34}, "top_over_the_lowest_form_eV": {"r²SCAN": 0.43}}, {"hop": 4, "between_forms": ["one that isn't listed", "one that isn't listed"], "atoms_that_move_A": [["S", 1.83]], "S_at_the_top": {"height_A": 0.38, "neighbours_A": {"Au": [2.35, 2.42, 2.43]}, "next_atom_beyond_those_A": 3.2, "Voronoi_volume_A3": 22.5, "Bader_charge_e": -0.37}, "top_over_the_lowest_form_eV": {"r²SCAN": 0.43}}, {"hop": 5, "between_forms": ["G", "D"], "atoms_that_move_A": [["S", 1.71], ["Au", 0.97], ["Au", 0.8]], "S_at_the_top": {"height_A": 0.44, "neighbours_A": {"Au": [2.5, 2.53, 2.55, 2.67, 2.74, 2.76]}, "next_atom_beyond_those_A": 3.28, "Voronoi_volume_A3": 19.9, "Bader_charge_e": -0.36}, "top_over_its_two_ends_eV": {"r²SCAN": [0.12, 0.25]}, "top_over_the_lowest_form_eV": {"r²SCAN": 0.44}}, {"hop": 6, "between_forms": ["one that isn't listed", "B"], "atoms_that_move_A": [["Au", 2.29], ["S", 1.31]], "S_at_the_top": {"height_A": 2.13, "neighbours_A": {"Au": [2.37, 2.42, 2.54, 2.56]}, "next_atom_beyond_those_A": 3.06, "Voronoi_volume_A3": 18.7, "Bader_charge_e": -0.34}, "top_over_the_lowest_form_eV": {"r²SCAN": 0.45}}, {"hop": 7, "between_forms": ["F", "E"], "atoms_that_move_A": [["S", 1.49], ["Au", 1.23]], "S_at_the_top": {"height_A": 0.98, "neighbours_A": {"Au": [2.37, 2.51, 2.54]}, "next_atom_beyond_those_A": 2.81, "Voronoi_volume_A3": 18.5, "Bader_charge_e": -0.34}, "top": "A saddle that converged only to 0.18 eV/Å.", "top_over_its_two_ends_eV": {"r²SCAN": [0.23, 0.25]}, "top_over_the_lowest_form_eV": {"r²SCAN": 0.46}}, {"hop": 8, "between_forms": ["one that isn't listed", "one that isn't listed"], "atoms_that_move_A": [["Au", 2.83], ["Au", 0.96]], "Au_at_the_top": {"height_A": 1.85, "neighbours_A": {"S": [2.56], "Au": [2.68, 2.68, 2.72, 2.8, 2.99, 3.03, 3.24]}, "next_atom_beyond_those_A": 3.27, "Voronoi_volume_A3": 19.7, "Bader_charge_e": 0.04}, "top_over_the_lowest_form_eV": {"r²SCAN": 0.47}}], "lowest_route_along_[001]": {"highest_hop": 8, "migration_barrier_eV": {"r²SCAN": 0.47, "PBEsol": 0.55, "RPBE": 0.42}}, "lowest_route_along_[1-20]": {"highest_hop": 5, "migration_barrier_eV": {"r²SCAN": 0.44, "PBEsol": 0.52, "RPBE": 0.36}}}, {"defect": "S as an interstitial, or on a site beside an interstitial Au atom", "searched": {"PET-MAD": {"starts": 251, "forms": 232, "paths": 1201}, "r²SCAN": {"forms": 46, "paths": 23, "further_tops_looked_at": 101}}, "forms": [{"form": "A", "S": {"height_A": 0.11, "neighbours_A": {"Au": [2.49, 2.54, 2.54, 2.62, 2.63]}, "next_atom_beyond_those_A": 3.32, "Voronoi_volume_A3": 19.6, "from_the_nearest_Au_site_A": 1.26, "Bader_charge_e": -0.34}, "Au_atom_farthest_off_a_site": {"height_A": 0.86, "neighbours_A": {"Au": [2.71, 2.72, 2.74, 2.75, 2.79, 2.84, 2.85, 2.88, 2.96]}, "next_atom_beyond_those_A": 3.58, "Voronoi_volume_A3": 17.6, "from_the_nearest_Au_site_A": 1.93}, "S_to_that_A": 3.76, "host_atoms_well_off_their_sites": 6, "over_the_lowest_form_eV": {"r²SCAN": 0.0}}, {"form": "B", "S": {"height_A": 0.1, "neighbours_A": {"Au": [2.49, 2.53, 2.53, 2.63, 2.64]}, "next_atom_beyond_those_A": 3.3, "Voronoi_volume_A3": 19.6, "from_the_nearest_Au_site_A": 1.27, "Bader_charge_e": -0.34}, "Au_atom_farthest_off_a_site": {"height_A": 0.86, "neighbours_A": {"Au": [2.71, 2.72, 2.74, 2.75, 2.79, 2.84, 2.85, 2.88, 2.97]}, "next_atom_beyond_those_A": 3.58, "Voronoi_volume_A3": 17.6, "from_the_nearest_Au_site_A": 1.92}, "S_to_that_A": 3.74, "host_atoms_well_off_their_sites": 6, "over_the_lowest_form_eV": {"r²SCAN": 0.02}}, {"form": "C", "S": {"height_A": 0.88, "neighbours_A": {"Au": [2.41, 2.48, 2.48, 2.52, 2.8]}, "next_atom_beyond_those_A": 3.38, "Voronoi_volume_A3": 18.2, "from_the_nearest_Au_site_A": 1.73, "Bader_charge_e": -0.34}, "Au_atom_farthest_off_a_site": {"height_A": 0.55, "neighbours_A": {"Au": [2.83, 2.83, 2.84, 2.85, 2.85, 2.86, 2.89, 2.89, 2.92, 2.97, 2.99]}, "next_atom_beyond_those_A": 3.92, "Voronoi_volume_A3": 17.7, "from_the_nearest_Au_site_A": 1.81}, "S_to_that_A": 3.92, "host_atoms_well_off_their_sites": 7, "over_the_lowest_form_eV": {"r²SCAN": 0.06}}, {"form": "D", "S": {"height_A": 0.35, "neighbours_A": {"Au": [2.41, 2.45, 2.45, 2.51, 2.54]}, "next_atom_beyond_those_A": 3.0, "Voronoi_volume_A3": 16.5, "from_the_nearest_Au_site_A": 1.8, "Bader_charge_e": -0.32}, "over_the_lowest_form_eV": {"r²SCAN": 0.21}}, {"form": "E", "S": {"height_A": 0.36, "neighbours_A": {"Au": [2.41, 2.45, 2.45, 2.51, 2.55]}, "next_atom_beyond_those_A": 3.01, "Voronoi_volume_A3": 16.5, "from_the_nearest_Au_site_A": 1.81, "Bader_charge_e": -0.32}, "over_the_lowest_form_eV": {"r²SCAN": 0.21}}, {"form": "F", "S": {"height_A": 1.05, "neighbours_A": {"Au": [2.45, 2.49, 2.51, 2.55, 2.65, 2.69]}, "next_atom_beyond_those_A": 3.04, "Voronoi_volume_A3": 16.3, "from_the_nearest_Au_site_A": 1.86, "Bader_charge_e": -0.33}, "over_the_lowest_form_eV": {"r²SCAN": 0.24}}], "lowest_form_over_the_lowest_state_of_S_here_eV": {"r²SCAN": 0.12, "PBEsol": 0.21, "RPBE": 0.09}, "main_hops": [{"hop": 1, "between_forms": ["one that isn't listed", "one that isn't listed"], "atoms_that_move_A": [["Au", 1.07]], "Au_at_the_top": {"height_A": 0.01, "neighbours_A": {"Au": [2.72, 2.72, 2.73, 2.77, 2.78, 2.8, 2.81, 2.88]}, "next_atom_beyond_those_A": 3.47, "Voronoi_volume_A3": 18.5, "Bader_charge_e": -0.03}, "top_over_the_lowest_form_eV": {"r²SCAN": 0.33}}, {"hop": 2, "between_forms": ["one that isn't listed", "one that isn't listed"], "atoms_that_move_A": [["S", 1.01]], "S_at_the_top": {"height_A": 0.37, "neighbours_A": {"Au": [2.4, 2.51, 2.57, 2.58, 2.65, 2.68]}, "next_atom_beyond_those_A": 3.45, "Voronoi_volume_A3": 17.7, "Bader_charge_e": -0.34}, "top": "Its higher end, as no barrier was found between the two.", "top_over_the_lowest_form_eV": {"r²SCAN": 0.37}}, {"hop": 3, "between_forms": ["one that isn't listed", "one that isn't listed"], "atoms_that_move_A": [["S", 1.02]], "S_at_the_top": {"height_A": 0.37, "neighbours_A": {"Au": [2.4, 2.51, 2.57, 2.58, 2.65, 2.68]}, "next_atom_beyond_those_A": 3.45, "Voronoi_volume_A3": 17.7, "Bader_charge_e": -0.34}, "top": "Its higher end, as no barrier was found between the two.", "top_over_the_lowest_form_eV": {"r²SCAN": 0.37}}, {"hop": 4, "between_forms": ["one that isn't listed", "one that isn't listed"], "atoms_that_move_A": [["S", 1.52], ["Au", 1.18]], "S_at_the_top": {"height_A": 0.8, "neighbours_A": {"Au": [2.41, 2.42, 2.48, 2.67, 2.73]}, "next_atom_beyond_those_A": 3.05, "Voronoi_volume_A3": 18.1, "Bader_charge_e": -0.34}, "top_over_the_lowest_form_eV": {"r²SCAN": 0.37}}, {"hop": 5, "between_forms": ["one that isn't listed", "one that isn't listed"], "atoms_that_move_A": [["Au", 1.31], ["Au", 1.14], ["Au", 1.13], ["Au", 0.88], ["Au", 0.8]], "Au_at_the_top": {"height_A": 1.28, "neighbours_A": {"Au": [2.79, 2.81, 2.84, 2.88, 2.89, 2.91, 2.97, 3.23, 3.25, 3.3], "S": [3.07]}, "next_atom_beyond_those_A": 3.6, "Voronoi_volume_A3": 19.8, "Bader_charge_e": 0.02}, "top_over_the_lowest_form_eV": {"r²SCAN": 0.4}}, {"hop": 6, "between_forms": ["E", "D"], "atoms_that_move_A": [["S", 1.88]], "S_at_the_top": {"height_A": 0.6, "neighbours_A": {"Au": [2.42, 2.43, 2.45, 2.51, 2.6]}, "next_atom_beyond_those_A": 3.08, "Voronoi_volume_A3": 16.4, "Bader_charge_e": -0.32}, "top_over_its_two_ends_eV": {"r²SCAN": [0.2, 0.21]}, "top_over_the_lowest_form_eV": {"r²SCAN": 0.41}}, {"hop": 7, "between_forms": ["one that isn't listed", "one that isn't listed"], "atoms_that_move_A": [["S", 1.56]], "S_at_the_top": {"height_A": 0.43, "neighbours_A": {"Au": [2.38, 2.47, 2.52, 2.6]}, "next_atom_beyond_those_A": 2.91, "Voronoi_volume_A3": 17.7, "Bader_charge_e": -0.34}, "top_over_the_lowest_form_eV": {"r²SCAN": 0.42}}, {"hop": 8, "between_forms": ["D", "F"], "atoms_that_move_A": [["S", 2.08]], "S_at_the_top": {"height_A": 0.67, "neighbours_A": {"Au": [2.43, 2.45, 2.47, 2.71, 2.81, 2.91, 2.94]}, "next_atom_beyond_those_A": 3.11, "Voronoi_volume_A3": 16.6, "Bader_charge_e": -0.34}, "top_over_its_two_ends_eV": {"r²SCAN": [0.23, 0.2]}, "top_over_the_lowest_form_eV": {"r²SCAN": 0.44}}], "lowest_route_along_[001]": {"hops_in_a_repeat": 15, "repeat_A": {"[001]": 8.25, "[1-20]": 0.0}, "highest_hop": 6, "migration_barrier_eV": {"r²SCAN": 0.41, "PBEsol": 0.41, "RPBE": 0.42}}, "lowest_route_along_[1-20]": {"hops_in_a_repeat": 14, "repeat_A": {"[001]": 0.0, "[1-20]": 9.22}, "highest_hop": 8, "migration_barrier_eV": {"r²SCAN": 0.44, "PBEsol": 0.39, "RPBE": 0.4}}}], "result": {"in the perfect crystal": {"carried_in_r²SCAN_by": "S in place of Au, with one Au vacancy", "activation_energy_eV": {"r²SCAN": 0.58, "PBEsol": 0.9, "RPBE": 0.44}}, "along [001]": {"carried_in_r²SCAN_by": "S in place of Au, with one Au vacancy", "activation_energy_eV": {"r²SCAN": 0.54, "PBEsol": 0.62, "RPBE": 0.44}}, "along [1-20]": {"carried_in_r²SCAN_by": "S in place of Au, with one Au vacancy", "activation_energy_eV": {"r²SCAN": 0.5, "PBEsol": 0.6, "RPBE": 0.38}}, "segregation_energy_eV_negative_if_bound": {"r²SCAN": -0.66, "PBEsol": -0.76, "RPBE": -0.59}, "easiest_top_over_the_lowest_state_in_the_perfect_crystal_eV": {"r²SCAN": -0.15, "PBEsol": -0.16, "RPBE": -0.21}, "easiest_direction_less_the_perfect_crystal_eV": {"r²SCAN": -0.07, "PBEsol": -0.3, "RPBE": -0.06}, "agreement": "The methods agree on the sign. In r²SCAN, PBEsol and RPBE the activation energy is lower along the boundary. They span 0.24 eV, or 80% of the largest.", "with_the_segregation_energy_counted": {"about": "That difference plus the segregation energy is the change in the activation energy of the flux of S, while it's dilute and in equilibrium with the perfect crystal. A strongly bound one soon fills its sites, and then gains less.", "easiest_direction_less_the_perfect_crystal_eV": {"r²SCAN": -0.73, "PBEsol": -1.06, "RPBE": -0.65}, "agreement": "The methods agree on the sign. In r²SCAN, PBEsol and RPBE that flux has a lower activation energy along the boundary. They span 0.41 eV, or 39% of the largest."}, "log10_rates": {"about": "The common logarithm of (kT/h) exp(−E/kT), per second, with that activation energy as E. The prefactor is assumed, and entropies and correlation are left out, so it may be off by a few powers of ten.", "at_100_C": {"easiest direction": {"r²SCAN": 6.1, "PBEsol": 4.8, "RPBE": 7.8, "spread": 3.0}, "perfect crystal": {"r²SCAN": 5.1, "PBEsol": 0.7, "RPBE": 6.9, "spread": 6.2}}, "at_400_C": {"easiest direction": {"r²SCAN": 9.4, "PBEsol": 8.7, "RPBE": 10.3, "spread": 1.6}, "perfect crystal": {"r²SCAN": 8.8, "PBEsol": 6.4, "RPBE": 9.9, "spread": 3.5}}}}, "structures": {"of": "S in place of Au, with one Au vacancy, at the boundary, relaxed in r²SCAN", "cell_A": [[8.249, 0.0, 0.0], [0.0, 9.2226, 0.0], [0.0, 0.0, 27.4484]], "boundary_at_z_A": 13.72, "symbols": "Au Au Au Au Au Au Au Au Au Au Au Au Au Au Au Au Au Au Au Au Au Au Au Au Au Au Au Au Au Au Au Au Au Au Au Au Au Au Au Au Au Au Au Au Au Au Au Au Au Au Au Au Au Au Au Au Au Au Au Au Au Au Au Au Au Au Au Au Au Au Au Au Au Au Au Au Au Au Au Au Au Au Au Au Au Au Au Au Au Au Au Au Au Au Au Au Au Au Au Au Au Au Au Au Au Au Au Au Au Au Au Au Au Au S", "lowest_form_A": [[4.62, 3.72, 0.49], [1.56, 3.72, 0.5], [7.22, 8.39, 0.56], [3.09, 1.33, 0.61], [7.22, 1.81, 1.34], [5.21, 6.38, 1.35], [0.98, 6.38, 1.35], [0.98, 1.77, 26.1], [5.21, 1.76, 26.1], [7.22, 6.43, 26.11], [3.09, 5.94, 26.84], [7.22, 3.78, 26.89], [1.56, 8.34, 26.95], [4.62, 8.33, 26.95], [5.06, 0.04, 2.2], [1.11, 0.03, 2.2], [7.21, 4.55, 2.23], [3.08, 4.76, 2.51], [5.12, 2.77, 3.13], [1.04, 2.78, 3.13], [3.1, 7.48, 3.17], [7.21, 7.39, 3.2], [3.08, 1.0, 4.02], [7.2, 0.94, 4.08], [5.19, 5.56, 4.17], [0.96, 5.56, 4.18], [1.03, 8.35, 5.03], [5.14, 8.35, 5.03], [7.2, 3.7, 5.06], [3.06, 3.7, 5.11], [5.12, 1.88, 5.93], [1.01, 1.87, 5.94], [3.06, 6.5, 5.97], [7.19, 6.51, 6.0], [3.07, 0.04, 6.87], [7.21, 0.06, 6.87], [1.0, 4.65, 6.95], [5.12, 4.66, 6.92], [1.01, 7.43, 7.84], [5.09, 7.43, 7.84], [7.2, 2.81, 7.82], [3.05, 2.83, 7.86], [5.1, 1.0, 8.71], [1.06, 1.02, 8.75], [3.01, 5.54, 8.83], [7.17, 5.6, 8.75], [7.21, 8.38, 9.59], [3.04, 8.35, 9.7], [0.98, 3.79, 9.79], [5.1, 3.74, 9.67], [1.06, 6.52, 10.66], [4.96, 6.44, 10.6], [7.14, 1.91, 10.56], [2.96, 1.98, 10.68], [5.1, 9.23, 11.37], [1.02, 0.04, 11.49], [7.08, 4.67, 11.48], [7.09, 7.36, 12.29], [3.09, 7.8, 12.81], [0.7, 2.88, 12.56], [1.7, 5.4, 13.1], [7.14, 0.72, 13.18], [4.52, 0.92, 14.0], [4.57, 5.36, 13.15], [7.31, 5.4, 14.18], [1.54, 0.77, 14.16], [5.3, 7.52, 14.73], [1.13, 7.37, 15.0], [2.92, 3.26, 14.58], [7.35, 2.75, 15.04], [3.22, 9.03, 16.11], [7.31, 9.22, 15.9], [1.08, 4.66, 16.0], [5.19, 4.6, 15.85], [3.21, 6.35, 16.84], [7.24, 6.47, 16.82], [5.22, 1.82, 16.7], [1.18, 1.82, 16.79], [5.28, 8.26, 17.79], [1.07, 8.26, 17.8], [3.19, 3.62, 17.65], [7.25, 3.67, 17.77], [7.29, 0.93, 18.67], [3.18, 0.92, 18.72], [1.08, 5.51, 18.74], [5.21, 5.5, 18.71], [3.15, 7.35, 19.61], [7.27, 7.36, 19.63], [5.2, 2.75, 19.59], [1.1, 2.76, 19.59], [5.22, 9.21, 20.54], [1.07, 9.21, 20.54], [7.25, 4.6, 20.56], [3.14, 4.59, 20.54], [7.25, 1.85, 21.45], [3.13, 1.84, 21.48], [1.07, 6.44, 21.51], [5.19, 6.44, 21.51], [3.13, 8.27, 22.35], [7.25, 8.26, 22.4], [5.18, 3.7, 22.42], [1.06, 3.7, 22.41], [1.0, 0.92, 23.28], [5.23, 0.92, 23.28], [7.24, 5.52, 23.37], [3.11, 5.58, 23.41], [7.23, 2.76, 24.25], [3.11, 2.85, 24.26], [1.08, 7.36, 24.32], [5.14, 7.36, 24.32], [3.1, 0.14, 24.93], [7.22, 9.15, 25.22], [1.13, 4.63, 25.24], [5.07, 4.64, 25.25], [4.3, 2.93, 12.51]], "top_of_the_easiest_route_A": [[4.62, 3.72, 0.49], [1.56, 3.72, 0.5], [7.22, 8.39, 0.56], [3.09, 1.33, 0.61], [7.22, 1.81, 1.34], [5.21, 6.38, 1.35], [0.98, 6.38, 1.35], [0.98, 1.77, 26.1], [5.21, 1.76, 26.1], [7.22, 6.43, 26.11], [3.09, 5.94, 26.84], [7.22, 3.78, 26.89], [1.56, 8.34, 26.95], [4.62, 8.33, 26.95], [5.06, 0.04, 2.2], [1.11, 0.04, 2.2], [7.2, 4.55, 2.22], [3.08, 4.76, 2.52], [5.11, 2.77, 3.13], [1.04, 2.78, 3.13], [3.08, 7.48, 3.17], [7.2, 7.38, 3.2], [3.07, 1.0, 4.01], [7.19, 0.94, 4.07], [5.18, 5.57, 4.17], [0.96, 5.56, 4.17], [1.0, 8.35, 5.01], [5.12, 8.35, 5.03], [7.18, 3.7, 5.04], [3.05, 3.7, 5.12], [5.1, 1.88, 5.92], [0.99, 1.87, 5.92], [3.04, 6.5, 5.96], [7.18, 6.51, 5.99], [3.03, 0.05, 6.86], [7.17, 0.06, 6.87], [0.98, 4.66, 6.93], [5.09, 4.67, 6.93], [0.99, 7.43, 7.84], [5.07, 7.44, 7.82], [7.16, 2.83, 7.79], [3.01, 2.83, 7.86], [5.05, 1.0, 8.69], [0.98, 1.01, 8.74], [2.98, 5.59, 8.81], [7.17, 5.61, 8.73], [7.17, 8.36, 9.6], [2.97, 8.35, 9.69], [1.0, 3.79, 9.74], [5.0, 3.78, 9.69], [1.12, 6.44, 10.83], [4.96, 6.51, 10.55], [7.1, 1.89, 10.48], [2.98, 1.96, 10.67], [5.0, 9.28, 11.39], [0.97, 0.02, 11.49], [7.13, 4.76, 11.41], [7.06, 7.4, 12.29], [3.02, 7.75, 12.76], [0.59, 2.87, 12.44], [2.02, 5.21, 13.32], [7.08, 0.72, 13.22], [5.32, 2.93, 12.42], [4.8, 5.57, 13.16], [7.48, 5.43, 14.16], [1.47, 0.74, 14.21], [5.34, 7.51, 15.0], [1.21, 7.31, 14.99], [4.45, 0.75, 14.06], [7.37, 2.78, 15.01], [3.14, 9.07, 16.23], [7.41, 9.24, 15.94], [1.21, 4.56, 15.98], [5.27, 4.59, 15.8], [3.27, 6.32, 16.79], [7.33, 6.45, 16.83], [5.24, 1.82, 16.68], [1.18, 1.85, 16.86], [5.31, 8.29, 17.8], [1.07, 8.23, 17.86], [3.27, 3.6, 17.65], [7.29, 3.66, 17.76], [7.3, 0.93, 18.72], [3.19, 0.95, 18.79], [1.15, 5.48, 18.71], [5.25, 5.5, 18.68], [3.19, 7.35, 19.59], [7.28, 7.33, 19.64], [5.24, 2.76, 19.6], [1.12, 2.77, 19.62], [5.23, 9.2, 20.56], [1.09, 9.2, 20.57], [7.28, 4.6, 20.55], [3.17, 4.6, 20.56], [7.27, 1.86, 21.47], [3.15, 1.85, 21.51], [1.09, 6.43, 21.5], [5.21, 6.43, 21.5], [3.14, 8.26, 22.36], [7.26, 8.25, 22.41], [5.2, 3.7, 22.43], [1.08, 3.7, 22.42], [1.01, 0.92, 23.29], [5.25, 0.92, 23.29], [7.25, 5.52, 23.36], [3.12, 5.58, 23.41], [7.24, 2.76, 24.26], [3.11, 2.86, 24.27], [1.08, 7.36, 24.32], [5.15, 7.36, 24.32], [3.11, 0.14, 24.94], [7.23, 9.15, 25.23], [1.13, 4.64, 25.25], [5.08, 4.65, 25.25], [2.98, 2.84, 13.29]]}, "notes_on_the_results": {"doubts": ["For S in place of Au, with one Au vacancy, at the boundary: at its highest point along [001] the two sides have sheared by 0.4 Å, which one defect couldn't do to a wide boundary, so that barrier may depend on the cell's width."]}, "run_times": ["search for forms and paths on the learned potential PET-MAD, 40 runs (107 to 117 atoms): 2 to 1,699 s each on 8 vCPUs (AMD EPYC, Intel Xeon).", "search for forms and paths on the learned potential PET-MAD, 2 runs (115 to 117 atoms): 4,272 to 5,556 s each on 16 vCPUs (AMD EPYC).", "force constants on the learned potential PET-MAD, from which DFT's optimiser starts, 44 runs (115 to 117 atoms): 28 to 209 s each on 8 vCPUs (AMD EPYC, Intel Xeon).", "r²SCAN relaxations of forms, paths and saddles in the DFT code, 63 runs (115 to 117 atoms): 13 to 226 s each on one H100.", "r²SCAN single point, with a search for lower electronic states, in the DFT code, 39 runs (107 to 117 atoms): 32 to 43 s each on one H100.", "PBEsol stresses of the perfect crystal, for its lattice, in the DFT code (1 atoms): 5 s on 16 vCPUs (AMD EPYC).", "PBEsol single point, with a search for lower electronic states, in the DFT code, 20 runs (107 to 117 atoms): 17 to 27 s each on one H100.", "RPBE stresses of the perfect crystal, for its lattice, in the DFT code (1 atoms): 8 s on 16 vCPUs (AMD EPYC).", "RPBE single point, with a search for lower electronic states, in the DFT code, 20 runs (107 to 117 atoms): 13 to 26 s each on one H100.", "r²SCAN relaxations of forms, paths and saddles in the DFT code, 13 runs (107 to 109 atoms): 257 to 4,619 s each on 8 vCPUs (AMD EPYC 9755).", "r²SCAN single point, with a search for lower electronic states, in the DFT code (108 atoms): 30 s on one H200.", "PBEsol single point, with a search for lower electronic states, in the DFT code (108 atoms): 18 s on one H200.", "RPBE single point, with a search for lower electronic states, in the DFT code (108 atoms): 16 s on one H200."]}